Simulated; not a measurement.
{"formula": "Cr2CoP3", "space_group": "Pm", "property": "relaxed structure and formation energy", "method": {"name": "r²SCAN", "program": "dft", "known_error": "On magnetic metals in our tests, it missed measured formation enthalpies by 0.08 eV per atom and volumes by 2% on average. Its competing phases and elements may have used any of our builds. Put on one zero, their energies agreed within 0.13 meV per atom in nine of ten, but about one magnetic run in fifty ended in another state."}, "notes": ["A learned potential took the relaxation's first steps, and DFT finished it. No distortion of lower symmetry was looked for, except any that an order of spins or orbitals brings, so the crystal may be unstable against one.", "The hull is built from a list of measured and predicted phases of these elements, in the same method. Most of those were relaxed by a learned potential and then loosely by DFT, which in a few left the potential's cell as it was.", "In our tests the cohesive energies of 22 transition metals missed by 0.4 eV per atom on average, and a compound carries its elements' errors in proportion.", "The states at the Fermi level are averaged over about 0.1 eV.", "A label such as Cr1 counts that element's sites, in the structure's order.", "Our list of phases has no other structure of this formula, so none was compared.", "The relaxed crystal is itself among the listed phases, one from the Materials Project.", "r²SCAN puts the magnetic metals Cr, Fe and Co too low in energy beside many of their compounds, so one that has been made can seem unstable, most of all where that element is among its competing phases. In our tests, the formation energies of CoSb, Co₂P, Zr₂Co, HfCo₂, FeGe, FeSi and Cr₃Si lay about 0.1 to 0.2 eV per atom above measured ones, but those of Pt's alloys with Cr or Fe (CrPt₃, FePt, FePt₃ and Fe₃Pt) lay about as far below.", "r²SCAN can give a metal moments that are too large, or that the real one lacks, and can choose the wrong order."], "caution": "Some of these results are doubtful; see the notes after them.", "structure": {"cell": {"a": 5.267, "b": 3.2, "c": 17.644, "beta": 90.2}, "sites": [["Cr", "1a", 0, 0, 0], ["Cr", "1a", 0.0055, 0, 0.3254], ["Cr", "1a", 0.0013, 0, 0.663], ["Cr", "1a", 0.5008, 0, 0.0332], ["Cr", "1a", 0.507, 0, 0.359], ["Cr", "1a", 0.504, 0, 0.6958], ["Cr", "1b", 0.9949, 0.5, 0.5279], ["Cr", "1b", 0.993, 0.5, 0.8654], ["Co", "1b", 0.5011, 0.5, 0.4967], ["Co", "1b", 0.5002, 0.5, 0.8342], ["Co", "1b", 0.5006, 0.5, 0.1636], ["Co", "1b", 1, 0.5, 0.1953], ["P", "1a", 0.1886, 0, 0.1244], ["P", "1a", 0.2043, 0, 0.4526], ["P", "1a", 0.2004, 0, 0.7893], ["P", "1a", 0.6799, 0, 0.9095], ["P", "1a", 0.6823, 0, 0.5718], ["P", "1a", 0.6927, 0, 0.2335], ["P", "1b", 0.3126, 0.5, 0.2806], ["P", "1b", 0.3094, 0.5, 0.6177], ["P", "1b", 0.308, 0.5, 0.9552], ["P", "1b", 0.8117, 0.5, 0.0776], ["P", "1b", 0.8112, 0.5, 0.4053], ["P", "1b", 0.8091, 0.5, 0.7423]], "relaxed_in": "r²SCAN", "before_relaxation": {"source": "a calculated one from the Materials Project", "space_group": "Pm", "cell": {"a": 5.262, "b": 3.109, "c": 17.62, "beta": 90.01}, "sites": [["Cr", "1a", 0, 0, 0], ["Cr", "1a", 0.0007, 0, 0.331], ["Cr", "1a", 0.0014, 0, 0.665], ["Cr", "1a", 0.4999, 0, 0.034], ["Cr", "1a", 0.5025, 0, 0.3647], ["Cr", "1a", 0.5036, 0, 0.6994], ["Cr", "1b", 0.9875, 0.5, 0.5364], ["Cr", "1b", 0.9885, 0.5, 0.8707], ["Co", "1b", 0.4904, 0.5, 0.4989], ["Co", "1b", 0.4911, 0.5, 0.8325], ["Co", "1b", 0.4954, 0.5, 0.1665], ["Co", "1b", 0.9951, 0.5, 0.1989], ["P", "1a", 0.1848, 0, 0.1246], ["P", "1a", 0.1878, 0, 0.4569], ["P", "1a", 0.1877, 0, 0.7903], ["P", "1a", 0.6787, 0, 0.9096], ["P", "1a", 0.6796, 0, 0.5751], ["P", "1a", 0.6842, 0, 0.2404], ["P", "1b", 0.3061, 0.5, 0.2862], ["P", "1b", 0.3082, 0.5, 0.6215], ["P", "1b", 0.3103, 0.5, 0.9553], ["P", "1b", 0.8068, 0.5, 0.0797], ["P", "1b", 0.8133, 0.5, 0.4125], ["P", "1b", 0.813, 0.5, 0.7462]]}}, "values": {"formation_energy_eV_per_atom": -0.506, "energy_above_hull_meV_per_atom": 48, "cohesive_energy_eV_per_atom": 4.15, "band_gap_eV": 0.0, "states_at_fermi_level_per_eV_per_atom": 0.44, "unenhanced_sommerfeld_coefficient_mJ_per_K2_per_mol_of_atoms": 1.03, "density_g_per_cm3": 5.72, "volume_Å3_per_atom": 12.39, "magnetic_order": "antiferromagnetic", "kind_of_order_is_decided_in_this_method": true, "net_moment_μB_per_formula_unit": 0.0, "dimensions_of_bonding": 3, "is_polar": true, "nearest_neighbours_Å": {"Co–P": 2.23, "Cr–P": 2.29}, "neighbours": {"Cr1 and Cr3": "6 P at 2.32 to 2.46 Å and 4 Cr at 2.68 to 2.87 Å [CrP₆ octahedron, angles 69 to 105°]", "Cr2, Cr4, Cr5, Cr6, Cr7 and Cr8": "6 P at 2.29 to 2.47 Å, 2 Cr at 2.68 to 2.87 Å and 2 Co at 2.65 to 2.92 Å [CrP₆ octahedron, angles 68 to 106°]", "Co1 and Co2": "6 P at 2.28 to 2.38 Å and 4 Cr at 2.65 to 2.92 Å [CoP₆ octahedron, angles 70 to 104°]", "Co3 and Co4": "6 P at 2.23 to 2.39 Å, 2 Co at 2.69 to 2.70 Å and 2 Cr at 2.80 Å [CoP₆ octahedron, angles 72 to 108°]", "P1 and P6": "4 Co at 2.26 to 2.39 Å, 2 Cr at 2.30 to 2.42 Å and 2 P at 2.68 to 2.70 Å", "P2, P3, P4, P5, P7 and P10": "4 Cr at 2.30 to 2.47 Å, 2 Co at 2.23 to 2.38 Å and 2 P at 2.66 to 2.74 Å", "P8, P9, P11 and P12": "5 Cr at 2.29 to 2.42 Å, 1 Co at 2.30 to 2.37 Å and 2 P at 2.66 to 2.74 Å"}, "lowest_mixture_of_other_formulas": [{"formula": "CrP", "space_group": "Pnma", "share_of_atoms": 0.5, "formation_energy_eV_per_atom": -0.571, "structure_is_from": "the Materials Project"}, {"formula": "CoP2", "space_group": "P2_1/c", "share_of_atoms": 0.25, "formation_energy_eV_per_atom": -0.519, "structure_is_from": "the Materials Project"}, {"formula": "CrCoP", "space_group": "Pnma", "share_of_atoms": 0.25, "formation_energy_eV_per_atom": -0.555, "structure_is_from": "the Materials Project"}], "energy_above_that_mixture_meV_per_atom": 48}, "notes_on_the_results": {"notes": ["Through its 6 P, each Cr shares faces with 0 to 2 Cr and 0 to 2 Co, edges with 2 to 6 Cr and 0 to 4 Co, and corners with 4 to 12 Cr (Cr–P–Cr 122 to 137°) and 0 to 8 Co. Through their 6 P, Co1 and Co2 each share faces with 2 Cr, edges with 4 Cr and 2 Co, and corners with 12 Cr. Through their 6 P, Co3 and Co4 each share faces with 2 Co, edges with 4 Cr and 2 Co, and corners with 8 Cr and 4 Co (Co–P–Co 128 to 129°).", "The formation energy is relative to antiferromagnetic bcc Cr, ferromagnetic fcc Co (lower in r²SCAN than its usual form) and black P (measured enthalpies usually start from red P or else from white P, which lies higher).", "In its magnetic order, a distortion shifts atoms by up to 0.03 Å, which is averaged out in the structure that is given."]}, "run_times": {"relaxation_and_ground_state": ["The learned potential PET-OMat, first guess at the structure, which DFT may not use (24 atoms): 12 s on 4 vCPUs (AMD EPYC).", "r²SCAN single point (24 atoms, 30 k-points, spin-polarised): 49 s on 4 vCPUs (AMD EPYC).", "r²SCAN single point, 75 runs: from 15 s (24 atoms, 168 k-points, light settings) to 4.7 min (48 atoms, 168 k-points, spin-polarised) on 16 vCPUs (AMD EPYC), summing to 1.9 h.", "r²SCAN relaxation, 8 runs (spin-polarised): from 90 s (24 atoms, 144 k-points, 7 steps) to 5.4 min (48 atoms, 72 k-points, 6 steps) on 16 vCPUs (AMD EPYC), summing to 24 min.", "r²SCAN single point, 2 runs (24 atoms, spin-polarised, light settings): 8.6 min (168 k-points) and 9.4 min (144 k-points) on 16 vCPUs (AMD EPYC).", "r²SCAN single point with band energies (48 atoms, 168 k-points, bands at 238 k-points, spin-polarised): 9.1 min on 16 vCPUs (AMD EPYC).", "Together these used 44 vCPU-hours."]}}